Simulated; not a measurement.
{"formula": "NaPdBr4", "space_group": "P2_1/c", "property": "relaxed structure and formation energy", "method": {"name": "r²SCAN+rVV10", "program": "dft", "known_error": "On layered crystals in our tests, it missed measured formation enthalpies by 0.08 eV per atom and volumes by 1.9% on average. Its competing phases and elements may have used any of our builds. Put on one zero, their energies agreed within 0.13 meV per atom in nine of ten, but about one magnetic run in fifty ended in another state."}, "notes": ["The hull is built from a list of measured and predicted phases of these elements, in the same method. Most of those were relaxed by a learned potential and then loosely by DFT, which in a few left the potential's cell as it was.", "In our tests the cohesive energies of 22 transition metals missed by 0.4 eV per atom on average, and a compound carries its elements' errors in proportion.", "A label such as Br1 counts that element's sites, in the structure's order.", "The formation energy is relative to bcc Na, fcc Pd (ferromagnetic in r²SCAN+rVV10, unlike the real metal; the moments lower that metal by about 10 meV per Pd atom) and solid Br₂.", "Our list of phases has no other structure of this formula, so none was compared.", "Its gap is called direct or indirect in the zone of the magnetic cell, which is 4 times as large as the crystal's primitive cell and folds its bands.", "Without a U, the gap in r²SCAN+rVV10 of a compound with moments on an open d shell can be several times too narrow.", "r²SCAN+rVV10 can choose the wrong magnetic order, or give one to a crystal that really has none."], "structure": {"cell": {"a": 7.028, "b": 3.911, "c": 12.121, "beta": 105.39}, "sites": [["Na", "2a", 0, 0, 0], ["Pd", "2d", 0.5, 0, 0.5], ["Br", "4e", 0.1594, 0.0012, 0.3716], ["Br", "4e", 0.413, 0.0421, 0.1233]], "relaxed_in": "r²SCAN+rVV10", "before_relaxation": {"source": "a calculated one from the Alexandria database", "space_group": "P2_1/c", "cell": {"a": 7.241, "b": 4.012, "c": 12.921, "beta": 106.16}, "sites": [["Na", "2a", 0, 0, 0], ["Pd", "2d", 0.5, 0, 0.5], ["Br", "4e", 0.1611, 0.0011, 0.3816], ["Br", "4e", 0.422, 0.0463, 0.1174]]}}, "values": {"formation_energy_eV_per_atom": -0.798, "energy_above_hull_meV_per_atom": 37, "cohesive_energy_eV_per_atom": 2.72, "band_gap_eV": 0.64, "gap_is_direct": false, "least_direct_gap_eV": 0.68, "density_g_per_cm3": 4.64, "volume_Å3_per_atom": 26.77, "magnetic_order": "antiferromagnetic", "kind_of_order_is_decided_in_this_method": true, "net_moment_μB_per_formula_unit": 0.0, "dimensions_of_bonding": 2, "is_polar": false, "nearest_neighbours_Å": {"Pd–Br": 2.48, "Na–Br": 2.9}, "neighbours": {"Na": "6 Br (4 at 2.90 and 2 at 2.91 Å) [NaBr₆ octahedron, angles 76 to 104°]", "Pd": "6 Br (2 at 2.48, 2 at 2.51 and 2 at 2.75 Å) [PdBr₆ octahedron, uneven bonds, angles 84 to 96°]", "Br1": "1 Pd at 2.48 Å and 2 Na at 2.90 and 2.91 Å", "Br2": "2 Pd at 2.51 and 2.75 Å and 1 Na at 2.90 Å"}, "shortest_distances_of_other_pairs_Å": {"Na–Na": 3.91, "Pd–Pd": 3.91}, "lowest_mixture_of_other_formulas": [{"formula": "Pd3Br8", "space_group": "P4_32_12", "share_of_atoms": 0.458, "formation_energy_eV_per_atom": -0.371, "structure_is_by_analogy": true}, {"formula": "Na2PdBr6", "space_group": "P2_1/c", "share_of_atoms": 0.375, "formation_energy_eV_per_atom": -0.973, "structure_is_from": "OQMD"}, {"formula": "NaBr", "space_group": "Fm-3m", "share_of_atoms": 0.167, "formation_energy_eV_per_atom": -1.8, "structure_is_from": "the Materials Project"}], "energy_above_that_mixture_meV_per_atom": 37}, "notes_on_the_results": {"notes": ["DFT reaches this structure both by itself and after a learned potential has taken the relaxation's first steps. No distortion of lower symmetry was looked for, except any that an order of spins or orbitals brings, so the crystal may be unstable against one.", "Through its 6 Br, Na shares edges with 2 Na and 4 Pd. Through its 6 Br, Pd shares edges with 4 Na and 2 Pd.", "The strongest bonds, judged by their lengths, form layers, and the shortest contact between those is Br–Br at 3.57 Å."]}, "run_times": {"relaxation_and_ground_state": ["The learned potential PET-MAD, first guess at the structure, which DFT may not use (12 atoms): 11 s on 4 vCPUs (Intel Xeon).", "r²SCAN+rVV10 single point, 4 runs (12 atoms): from 9 s (40 k-points, light settings) to 22 s (36 k-points, spin-polarised) on 4 vCPUs (Intel Xeon), summing to 67 s.", "r²SCAN+rVV10 single point, 13 runs (spin-polarised): from 5 s (12 atoms, 50 k-points, light settings) to 48 s (48 atoms, 18 k-points, light settings) on 16 vCPUs, summing to 3.4 min.", "r²SCAN+rVV10 relaxation, 7 runs (spin-polarised): from 7 s (12 atoms, 36 k-points, 2 steps) to 91 s (48 atoms, 36 k-points, 5 steps) on 16 vCPUs, summing to 3.3 min.", "r²SCAN+rVV10 single point with band energies, 4 runs (48 atoms, 36 k-points, spin-polarised): from 1.7 min (bands at 15 k-points) to 4.0 min (bands at 68 k-points) on 16 vCPUs, summing to 10 min.", "Together these used 4.6 vCPU-hours."]}}